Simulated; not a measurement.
{"series": "Rh(acac)2* + O* → Rh(CH3C(O)CHC(CH2)O)(acac)* + OH* (acac is acetylacetonate, C5H7O2), on the clean faces of conductors", "what_changes": "the face", "about": "These values are gathered from the members' own records, and the series may have further members that aren't given here. A pair of members is compared in the methods that have both. The methods disagree on it if two put it in opposite orders, each by more than any stated margin, and it's otherwise too close to tell if one is within that margin. Signs are counted likewise. A percentage is null where the mean size is within the margin. Agreement between methods doesn't show that they're right.", "quantities": [{"quantity": "the reaction's energy, in eV", "methods_and_checks": ["Plane-wave PAW DFT. rev-vdW-DF2 made the structures and vibrations, from starts that learned potentials proposed, and r²SCAN+rVV10, optB88-vdW and RPBE are single points on those structures. optB88-vdW is close kin to rev-vdW-DF2, so their agreement shows little, and RPBE has no dispersion, so it binds large fragments too weakly. A star marks what is adsorbed. Each fragment is alone in its cell on a clean face, where a film that grows is crowded and rough. Energies are electronic, with no zero-point energy unless they say so. Against 9 binding energies of H, O and small molecules on Ru, Rh and Ir, derived from measurements, the mean absolute error was 0.33 eV (29% of the mean size) in rev-vdW-DF2, 0.49 (43%) in r²SCAN+rVV10, 0.33 (29%) in optB88-vdW and 0.29 (25%) in RPBE. In rev-vdW-DF2, all of them were too strong. RPBE's error is mostly that of NH₃ and two alkanes, which it binds too weakly or not at all. In rev-vdW-DF2, 7 differences between them of over 0.2 eV (0.61 on average) were 25% off, and 100% had the right sign. So rev-vdW-DF2 missed our pass mark (0.2 eV and 25%, with differences under 50% off and 85% right in sign). Trends between faces are barely tested. No measured case had a halogen, a precursor or a large ligand, or was on Mo or a compound. In all 26 whole reactions that were checked against tabulated enthalpies (of metal halides, carbonyls and RuO₄), all four methods put the way from the gaseous precursor to the film too far uphill, by a mean 1.6 to 1.9 eV a molecule (47% to 57% of the mean size). Their spread doesn't show this error, and how it's shared among the steps is unknown."], "members": [{"member": "Rh(100)", "rev-vdW-DF2": -0.41, "r²SCAN+rVV10": -0.4, "optB88-vdW": -0.42, "RPBE": -0.6}, {"member": "Rh(111)", "rev-vdW-DF2": -0.13, "r²SCAN+rVV10": -0.24, "optB88-vdW": -0.1, "RPBE": 0.01}, {"member": "Rh(211)", "rev-vdW-DF2": -0.41, "r²SCAN+rVV10": -0.59, "optB88-vdW": -0.37, "RPBE": -0.14}], "agreement": {"margin": 0.05, "all methods but RPBE": {"on_each_member's_sign": {"agree": 3, "disagree": 0}, "on_each_pair's_order": {"agree": 2, "disagree": 0, "too_close_to_tell": 1}}, "all methods": {"on_each_member's_sign": {"agree": 2, "disagree": 0, "too_close_to_tell": 1}, "on_each_pair's_order": {"agree": 2, "disagree": 1}}, "r²SCAN+rVV10 against rev-vdW-DF2": {"on_each_member's_sign": {"agree": 3, "disagree": 0}, "on_each_pair's_order": {"agree": 2, "disagree": 0, "too_close_to_tell": 1}, "mean_difference": -0.0933, "mean_absolute_difference_as_percent_of_the_mean_size": 31.6, "mean_absolute_difference_in_changes_between_members_as_percent_of_their_mean_size": 67.9}, "optB88-vdW against rev-vdW-DF2": {"on_each_member's_sign": {"agree": 3, "disagree": 0}, "on_each_pair's_order": {"agree": 2, "disagree": 0, "too_close_to_tell": 1}, "mean_difference": 0.02, "mean_absolute_difference_as_percent_of_the_mean_size": 8.4, "mean_absolute_difference_in_changes_between_members_as_percent_of_their_mean_size": 17.9}, "RPBE against rev-vdW-DF2": {"on_each_member's_sign": {"agree": 2, "disagree": 0, "too_close_to_tell": 1}, "on_each_pair's_order": {"agree": 2, "disagree": 0, "too_close_to_tell": 1}, "mean_difference": 0.0733, "mean_absolute_difference_as_percent_of_the_mean_size": 63.2, "mean_absolute_difference_in_changes_between_members_as_percent_of_their_mean_size": 164.3}}}, {"quantity": "the barrier, as the rise from the reactants to the highest of them, the top and the products, in eV", "methods_and_checks": ["Plane-wave PAW DFT. rev-vdW-DF2 made the structures and vibrations, from starts that learned potentials proposed, and r²SCAN+rVV10, optB88-vdW and RPBE are single points on those structures. optB88-vdW is close kin to rev-vdW-DF2, so their agreement shows little, and RPBE has no dispersion, so it binds large fragments too weakly. A star marks what is adsorbed. Each fragment is alone in its cell on a clean face, where a film that grows is crowded and rough. Energies are electronic, with no zero-point energy unless they say so. Against 15 barriers of small molecules on Ru, Rh, Ir and NiAl, derived from measurements (three are those of functionals that match molecular beams, one of them RPBE), the mean absolute error was 0.41 eV (46% of the mean size) in rev-vdW-DF2, 0.50 (55%) in r²SCAN+rVV10, 0.35 (39%) in optB88-vdW and 0.16 (18%) in RPBE. On average rev-vdW-DF2 put the 7 from the gas 0.56 eV (77%) too low, the 5 splittings on the surface 0.29 eV (31%) too low and the 3 recombinations 0.28 eV (22%) too high. In rev-vdW-DF2, 29 differences between them of over 0.2 eV (0.87 on average) were 58% off, and 86% had the right sign. So rev-vdW-DF2 missed our pass mark (0.2 eV and 25%, with differences under 50% off and 85% right in sign). RPBE met it. Trends between faces are barely tested. No measured case had a halogen, a precursor or a large ligand, or was on Mo or a silicide. In all 26 whole reactions that were checked against tabulated enthalpies (of metal halides, carbonyls and RuO₄), all four methods put the way from the gaseous precursor to the film too far uphill, by a mean 1.6 to 1.9 eV a molecule (47% to 57% of the mean size). Their spread doesn't show this error, and how it's shared among the steps is unknown."], "members": [{"member": "Rh(100)", "rev-vdW-DF2": 0.76, "r²SCAN+rVV10": 0.81, "optB88-vdW": 0.75, "RPBE": 0.72}, {"member": "Rh(111)", "rev-vdW-DF2": 1.0, "r²SCAN+rVV10": 1.01, "optB88-vdW": 0.98, "RPBE": 0.98}, {"member": "Rh(211)", "rev-vdW-DF2": 1.3, "r²SCAN+rVV10": 1.22, "optB88-vdW": 1.35, "RPBE": 1.7}], "agreement": {"margin": 0.05, "all methods but RPBE": {"on_each_member's_sign": {"agree": 3, "disagree": 0}, "on_each_pair's_order": {"agree": 3, "disagree": 0}}, "all methods": {"on_each_member's_sign": {"agree": 3, "disagree": 0}, "on_each_pair's_order": {"agree": 3, "disagree": 0}}, "r²SCAN+rVV10 against rev-vdW-DF2": {"on_each_member's_sign": {"agree": 3, "disagree": 0}, "on_each_pair's_order": {"agree": 3, "disagree": 0}, "mean_difference": -0.00667, "mean_absolute_difference_as_percent_of_the_mean_size": 4.6, "mean_absolute_difference_in_changes_between_members_as_percent_of_their_mean_size": 24.1}, "optB88-vdW against rev-vdW-DF2": {"on_each_member's_sign": {"agree": 3, "disagree": 0}, "on_each_pair's_order": {"agree": 3, "disagree": 0}, "mean_difference": 0.00667, "mean_absolute_difference_as_percent_of_the_mean_size": 2.6, "mean_absolute_difference_in_changes_between_members_as_percent_of_their_mean_size": 13.0}, "RPBE against rev-vdW-DF2": {"on_each_member's_sign": {"agree": 3, "disagree": 0}, "on_each_pair's_order": {"agree": 3, "disagree": 0}, "mean_difference": 0.113, "mean_absolute_difference_as_percent_of_the_mean_size": 15.0, "mean_absolute_difference_in_changes_between_members_as_percent_of_their_mean_size": 81.5}}}]}